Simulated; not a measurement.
{"formula": "CaAu2Sn3", "space_group": "C2/m", "property": "orbital make-up of the electronic states", "method": {"name": "r²SCAN, with Löwdin's projections of the states", "program": "our DFT code", "known_error": "In our tests on 61 crystals, our DFT code and VASP agreed within 0.05 eV on a centre and 1 point on a share nine times in ten, but another choice of orbitals often changes a share by 10 to 60% of itself, and typically moves a centre by 0.1 eV, or by 0.3 for an early metal's d and 0.7 for a metal's p."}, "notes": ["Our DFT code projects the states on free atoms' orbitals, made orthogonal by Löwdin's method, and our own script averages over energy, so counts and shares are approximate.", "A shell's centre is the mean energy of the middle 80% of its filled states, over all its element's atoms, and its marks are the means around their 10% and 90% points. Its count includes its share of the bonds, so a formally empty shell has one too.", "Energies are from the Fermi level, and states are counted down to −12 eV, or −17 for Sn 5s and Sn 5p. A shell may have gaps between its marks, so its centre is a mean and needn't be a level. Weight in a distant band can pull a mark far out, and the centre too.", "Densities of states are of both spins, and are converged to about 5%, except beside narrow peaks and in dips. Those at the Fermi level are averaged over about 0.1 eV, so beside a steep edge they take in its tail.", "The rest of the states lies in shells that aren't named, such as most elements' outer s, or in no orbital, as between the atoms. Most metals' empty p shells aren't projected on, so their neighbours' counts and shares take in part of that weight.", "The empty d shell of Ca is projected on for the shares, and not for the counts.", "The d shell of Ca is wide enough to take in part of the neighbours' states, so its weight at the Fermi level can be too high.", "These states are calculated without spin–orbit coupling, which would split Au 5d and Sn 5p.", "The remaining notes are on the crystal's structure and ground state.", "r²SCAN puts grey tin, the reference for Sn, about 0.1 eV per atom too far below white tin, the metal (against the real difference in Mehl et al., arXiv:2010.07168). So a metal's formation energy can be about 0.1 eV too high for each Sn atom, as our fit to measured intermetallics also finds, with a wide scatter. That changes its energy above the hull only where elemental Sn is a competing phase."], "values": {"filled_shells": {"Au 5d": {"electrons_per_atom": 9.6, "centre_eV": -5.12, "lower_mark_eV": -6.1, "upper_mark_eV": -3.8}, "Sn 5s": {"electrons_per_atom": 1.7, "centre_eV": -7.15, "lower_mark_eV": -10.0, "upper_mark_eV": -2.1}, "Sn 5p": {"electrons_per_atom": 2.8, "centre_eV": -3.2, "lower_mark_eV": -7.3, "upper_mark_eV": -0.6}}, "states_at_the_fermi_level_per_eV_per_atom": 0.37, "mean_states_per_eV_per_atom_in_ranges_from_the_fermi_level": {"−1.5 to 0 eV": 0.41, "−0.3 to 0 eV": 0.35, "0 to 0.3 eV": 0.37, "0 to 1.5 eV": 0.37}, "shares_at_the_fermi_level_percent": {"Sn 5p": 58, "Ca 3d": 13, "Sn 5s": 9, "Au 5d": 7, "the rest": 13}, "states_at_the_fermi_level_per_eV_per_atom_of_its_element": {"Ca 3d": 0.29, "Au 5d": 0.08, "Sn 5s": 0.069, "Sn 5p": 0.43}}, "structure": {"cell": {"a": 16.775, "b": 4.416, "c": 8.656, "beta": 113.9}, "sites": [["Ca", "4i", 0.1186, 0, 0.1252], ["Au", "4i", 0.2041, 0, 0.6615], ["Au", "4i", 0.4913, 0, 0.1544], ["Sn", "4i", 0.0374, 0, 0.6811], ["Sn", "4i", 0.3142, 0, 0.1375], ["Sn", "4i", 0.3407, 0, 0.5553]], "relaxed_in": "r²SCAN", "starting_structure": "a calculated one from the Alexandria database"}, "ground_state": {"method": "r²SCAN", "program": "our DFT code", "energy_above_hull_meV_per_atom": 55, "magnetic_order": "none"}, "notes_on_the_results": {"notes": ["Within 1.5 eV of the Fermi level the density of states, per eV and atom and averaged over about 0.1 eV, is highest (0.48) at −1.25 eV. Within 1.5 eV of the Fermi level it is lowest (0.30) at +0.90 eV."]}, "run_times": {"this_property": ["Our DFT code, r²SCAN single point with density of states, 2 runs (12 atoms, 405 k-points, 2,304-point k-mesh for the density of states): 1.9 to 2.1 min each on 16 vCPUs (AMD EPYC).", "Of these, the runs added for the analysis of the shells (methods run: r²SCAN) used 33 vCPU-minutes.", "Of these, the runs added for the analysis of the Fermi level (methods run: r²SCAN) used 30 vCPU-minutes.", "A calculation may also rest on runs that weren't added for it."]}}